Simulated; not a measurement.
{"formula": "La2MgRhO6", "space_group": "P2_1/c", "property": "surface energy and work function", "of": {"face": "(1 1 1)", "termination": "4 O, with O at 0.70 Å beneath it as cut"}, "method": {"name": "r²SCAN on a slab", "program": "dft", "known_error": "In our r²SCAN tests on four faces of Fe and Ni, work functions were 0.25 to 1.0 eV too low, and Fe's mean surface energy matched measurement; other magnets' are untested."}, "notes": ["The slab was started in the crystal's magnetic order, and no other was tried at the face.", "The surface stress is rough: in our test on one face of a metal, it went from 0.8 to 1.9 N/m with the mesh and the thickness.", "The moments are sizes, for each element's outermost atoms, however deep those lie. Each is within a sphere whose radius is about 0.4 of its atom's shortest bond, so a change in that bond at the face changes the value by that alone.", "The cut breaks 15.9 La–O (2.41 to 3.16 Å), 4.5 Mg–O (2.04 Å) and 4.5 Rh–O (1.99 to 2.03 Å) bonds per nm², besides 4.5 La–O (3.19 Å) contacts, for the two new faces together.", "The slab is bare and stoichiometric. A learned potential (PET-OMat) chose its cut and starting positions, from which r²SCAN relaxed it. A reconstruction may have been missed, and no other thickness was tried.", "The remaining notes are on the crystal's structure and ground state.", "r²SCAN can choose the wrong magnetic order, or give one to a crystal that really has none."], "caution": "The crystal's structure or ground state is in some doubt; see the notes after the results.", "structure": {"cell": {"a": 5.583, "b": 5.622, "c": 9.594, "beta": 125.21}, "sites": [["La", "4e", 0.2393, 0.0389, 0.7487], ["Mg", "2a", 0, 0, 0], ["Rh", "2d", 0.5, 0, 0.5], ["O", "4e", 0.1672, 0.2113, 0.4549], ["O", "4e", 0.2532, 0.7176, 0.459], ["O", "4e", 0.3319, 0.0162, 0.2538]], "relaxed_in": "r²SCAN", "starting_structure": "a measured one from the Crystallography Open Database", "slab": {"atoms": 80, "thickness_A": 11.2, "surface_cell": {"a": 7.92, "b": 11.12, "gamma": 90.5}}}, "values": {"surface_energy_J_per_m2": 1.37, "work_function_eV": 5.13, "tensile_surface_stress_averaged_over_directions_N_per_m": 0.8, "outer_atoms_move_out_from_slab_middle_A": {"O": {"least": -0.35, "greatest": -0.14}}, "moment_within_spheres_of_topmost_atoms_μB": {"Rh": 0.52}, "their_moment_within_spheres_in_the_crystal_μB": {"Rh": 0.51}}, "ground_state": {"method": "r²SCAN", "program": "dft", "energy_above_hull_meV_per_atom": 0, "magnetic_order": "ferromagnetic", "kind_of_order_is_decided_in_this_method": false}, "notes_on_the_results": {"notes": ["The remaining notes are on the crystal's structure and ground state.", "The magnetic order is undecided, since the lowest states are too close to rank with confidence.", "The gap depends on the order: in r²SCAN and on the same k-points, another state, with opposed spins and no net moment, has a gap of 0.28 eV.", "Without a U, the gap in r²SCAN of a compound with moments on an open d shell can be several times too narrow.", "The ground state leaves out spin–orbit coupling, which is strong on Rh, and can change or remove the moments, and with them the order and any gap."]}, "run_times": {"this_property": ["The learned potential PET-OMat, first guess at the structure, which DFT may not use (20 atoms): 8 s on 4 vCPUs (Intel Xeon).", "The learned potential PET-OMat, screening and relaxations of candidate slabs, 3 runs (at most 96 atoms): from 83 s (1 face) to 4.5 min (14 faces) on 16 vCPUs, summing to 8.8 min.", "r²SCAN relaxation in a fixed cell, 3 runs (spin-polarised, cell with vacuum): from 5.8 min (40 atoms, 49 k-points, 10 steps) to 8.9 min (80 atoms, 20 k-points, 11 steps) on 16 vCPUs, summing to 23 min.", "r²SCAN single point, 5 runs (spin-polarised): from 52 s (20 atoms, 840 k-points) to 5.5 min (40 atoms, 100 k-points, cell with vacuum) on 16 vCPUs, summing to 14 min.", "r²SCAN single point (40 atoms, 70 k-points, spin-polarised, cell with vacuum): 11 s on one H100 GPU.", "Together these used 12 vCPU-hours and 11 s of an H100.", "These runs were for 3 cuts of its faces together."]}}